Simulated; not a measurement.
{"formula": "Cu4SnP10", "space_group": "R3m", "property": "effective masses", "method": {"name": "r²SCAN without spin–orbit coupling or phonons, as the bare bands' conductivity masses, averaged over each edge's carriers at 300 K", "program": "The DFT code and BoltzTraP2 26.3.1"}, "notes": ["A carrier's mass is the harmonic mean over directions.", "The distance to the next band is the least at one k-point, among the states within 0.1 eV of the edge.", "Coordinates of k are in the reciprocal axes of the conventional cell."], "caution": "Some of these results are doubtful; see the notes after them.", "structure": {"cell": {"a": 7.276, "c": 17.762}, "sites": [["Cu", "3a", 0, 0, 0], ["Cu", "9b", 0.1632, 0.8368, 0.2067], ["Sn", "3a", 0, 0, 0.4279], ["P", "3a", 0, 0, 0.873], ["P", "9b", 0.1631, 0.8369, 0.832], ["P", "9b", 0.1647, 0.8353, 0.7092], ["P", "9b", 0.1713, 0.8287, 0.3326]], "relaxed_in": "r²SCAN", "starting_structure": "a calculated one from the Materials Project"}, "values": {"electron_mass_mₑ": 0.22, "electron_masses_by_direction_mₑ": {"in the ab plane": 0.25, "along c": 0.19}, "electron_density_of_states_mass_mₑ": 0.22, "effective_density_of_conduction_states_at_300_K_per_cm3": 2.6e+18, "conduction_bottom_at": "zone-boundary point k = (0, 0, 1.5)", "distance_to_the_next_conduction_band_eV": 0.83, "hole_mass_mₑ": 0.58, "hole_masses_by_direction_mₑ": {"in the ab plane": 0.57, "along c": 0.61}, "hole_density_of_states_mass_mₑ": 0.55, "effective_density_of_valence_states_at_300_K_per_cm3": 1e+19, "valence_top_at": "Γ", "distance_to_the_next_valence_band_eV": 0.02}, "ground_state": {"method": "r²SCAN", "program": "dft", "energy_above_hull_meV_per_atom": 0, "magnetic_order": "none"}, "notes_on_the_results": {"notes": ["The gap of these bands, 0.59 eV, is well under HSE06's with spin–orbit coupling, 1.04, so a light band's mass is probably too light.", "The remaining notes are on the crystal's structure and ground state.", "At its size, the gap in r²SCAN is typically 20 to 40% too narrow, by our tests, and can be under half the real one."], "on_the_method": {"known_error": "These bands' gap is far from HSE06's, which our tests don't cover, and a light band's mass can then be off by a factor of two or more."}}, "run_times": {"this_property": ["r²SCAN single point with band energies (15 atoms, 108 k-points, bands at 32 k-points): 22 s on 4 vCPUs (AMD EPYC).", "r²SCAN single point with band energies, 5 runs (15 atoms, 108 k-points): from 21 s (bands at 189 k-points) to 35 s (bands at 251 k-points) on 16 vCPUs (AMD EPYC), summing to 2.3 min.", "BoltzTraP2, band interpolation and Boltzmann transport (15 atoms, 7 bands, 691 irreducible k-points): 15 s on 4 vCPUs (Intel Xeon).", "Together these used 39 vCPU-minutes."]}}